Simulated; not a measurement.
{"formula": "AgCu2ZrCl8", "space_group": "P-1", "property": "band gap", "method": {"name": "HSE06, without phonons or spin–orbit coupling", "program": "dft", "known_error": "In our tests on 44 magnetic insulators of 3d metals, HSE06 missed the measured gap, mostly an edge of absorption, by 0.7 eV on average, and was usually too wide."}, "notes": ["Whether the gap is direct is judged in the zone of the magnetic cell, which is twice as large as the crystal's primitive cell and folds its bands.", "The remaining notes are on the crystal's structure and ground state.", "r²SCAN binds monovalent Cu in halides too weakly against divalent Cu and the metal, by 0.3 to 0.5 eV for each Cu atom in our tests against measurement. So it makes the real CuCl, CuBr and CuI unstable, and halides with less Cu too stable.", "r²SCAN+rVV10 can choose the wrong magnetic order, or give one to a crystal that really has none."], "values": {"band_gap_eV": 1.04, "gap_type": "direct", "least_direct_gap_eV": 1.04, "sizes_of_the_largest_moments_within_atomic_spheres_μB": {"Cu": 0.35}}, "structure": {"cell": {"a": 6.127, "b": 6.43, "c": 7.841, "alpha": 70.79, "beta": 88.58, "gamma": 75.23}, "sites": [["Ag", "1a", 0, 0, 0], ["Cu", "2i", 0.4533, 0.3531, 0.1783], ["Zr", "1b", 0, 0, 0.5], ["Cl", "2i", 0.1063, 0.2171, 0.6737], ["Cl", "2i", 0.0947, 0.2698, 0.2114], ["Cl", "2i", 0.3921, 0.7542, 0.5372], ["Cl", "2i", 0.4249, 0.7344, 0.0668]], "relaxed_in": "r²SCAN+rVV10", "starting_structure": "a calculated one from the Alexandria database"}, "ground_state": {"method": "r²SCAN+rVV10", "program": "dft", "energy_above_hull_meV_per_atom": 22, "band_gap_eV": 0.41, "magnetic_order": "antiferromagnetic"}, "run_times": {"this_property": ["HSE06 single point with band energies (24 atoms, 18 k-points, bands at 7 k-points, spin-polarised): 2.5 min on 32 vCPUs (Intel Xeon)."]}}